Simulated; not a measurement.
{"formula": "HfNiRuAl", "space_group": "F-43m", "property": "relaxed structure and formation energy", "method": {"name": "r²SCAN", "program": "dft", "known_error": "On magnetic metals in our tests, it missed measured formation enthalpies by 0.08 eV per atom and volumes by 2% on average. Its competing phases and elements may have used any of our builds. Put on one zero, their energies agreed within 0.13 meV per atom in nine of ten, but about one magnetic run in fifty ended in another state."}, "notes": ["A learned potential took the relaxation's first steps, and DFT finished it. No distortion of lower symmetry was looked for, except any that an order of spins or orbitals brings, so the crystal may be unstable against one.", "The values with spin–orbit coupling rest on a further run, with no atom moved and the spins started along c. All the others leave it out.", "The hull is built from a list of measured and predicted phases of these elements, in the same method. Most of those were relaxed by a learned potential and then loosely by DFT, which in a few left the potential's cell as it was.", "In our tests the cohesive energies of 22 transition metals missed by 0.4 eV per atom on average, and a compound carries its elements' errors in proportion.", "The states at the Fermi level are averaged over about 0.1 eV.", "Our list of phases has no other structure of this formula, so none was compared."], "caution": "Some of these results are doubtful; see the notes after them.", "structure": {"cell": {"a": 6.156}, "sites": [["Hf", "4a", 0, 0, 0], ["Ni", "4c", 0.25, 0.25, 0.25], ["Ru", "4d", 0.75, 0.75, 0.75], ["Al", "4b", 0.5, 0.5, 0.5]], "relaxed_in": "r²SCAN", "before_relaxation": {"source": "a calculated one from the Alexandria database", "space_group": "F-43m", "cell": {"a": 6.199}, "sites": [["Hf", "4a", 0, 0, 0], ["Ni", "4c", 0.25, 0.25, 0.25], ["Ru", "4d", 0.75, 0.75, 0.75], ["Al", "4b", 0.5, 0.5, 0.5]]}}, "values": {"formation_energy_eV_per_atom": -0.687, "energy_above_hull_meV_per_atom": 83, "cohesive_energy_eV_per_atom": 5.91, "band_gap_eV": 0.0, "states_at_fermi_level_per_eV_per_atom": 0.57, "unenhanced_sommerfeld_coefficient_mJ_per_K2_per_mol_of_atoms": 1.34, "density_g_per_cm3": 10.4, "volume_Å3_per_atom": 14.58, "magnetic_order": "ferromagnetic", "kind_of_order_is_decided_in_this_method": true, "net_moment_μB_per_formula_unit": 0.52, "formation_energy_with_spin_orbit_eV_per_atom": -0.691, "band_gap_with_spin_orbit_eV": 0.0, "states_at_fermi_level_with_spin_orbit_per_eV_per_atom": 0.57, "dimensions_of_bonding": 3, "is_polar": false, "nearest_neighbours_Å": {"Hf–Ni": 2.67, "Hf–Ru": 2.67, "Ni–Al": 2.67}, "neighbours": {"Hf": "4 Ni at 2.67 Å, 4 Ru at 2.67 Å and 6 Al at 3.08 Å", "Ni": "4 Hf at 2.67 Å, 4 Al at 2.67 Å and 6 Ru at 3.08 Å", "Ru": "4 Hf at 2.67 Å, 4 Al at 2.67 Å and 6 Ni at 3.08 Å", "Al": "4 Ni at 2.67 Å, 4 Ru at 2.67 Å and 6 Hf at 3.08 Å"}, "lowest_mixture_of_other_formulas": [{"formula": "NiAl", "space_group": "Pm-3m", "share_of_atoms": 0.5, "formation_energy_eV_per_atom": -0.676, "structure_is_from": "the Materials Project"}, {"formula": "HfRu", "space_group": "Pm-3m", "share_of_atoms": 0.5, "formation_energy_eV_per_atom": -0.864, "structure_is_from": "the Materials Project"}], "energy_above_that_mixture_meV_per_atom": 83}, "notes_on_the_results": {"notes": ["The formation energy is relative to hcp Hf, ferromagnetic fcc Ni, hcp Ru and fcc Al.", "DFT often gives a metal weak moments that the real one lacks, so this one's may not be real."]}, "run_times": {"relaxation_and_ground_state": ["The learned potential PET-OMat, first guess at the structure, which DFT may not use (4 atoms): 14 s on 4 vCPUs (AMD EPYC).", "r²SCAN single point, 4 runs (4 atoms): from 5 s (6×6×6 k-mesh, spin-polarised) to 7 s (8×8×8 k-mesh, spin-polarised, light settings) on 4 vCPUs, summing to 24 s.", "r²SCAN relaxation, 2 runs (4 atoms): 9 s (9×9×9 k-mesh, spin-polarised, 2 steps) and 16 s (15×15×15 k-mesh, 4 steps) on 4 vCPUs (AMD EPYC).", "r²SCAN relaxation (4 atoms, 15×15×15 k-mesh, spin-polarised, 4 steps): 14 s on 16 vCPUs (Intel Xeon).", "r²SCAN single point, 4 runs (8 atoms, 256 k-points, spin-polarised, light settings): 32 s to 2.6 min each on 4 vCPUs, summing to 6.2 min.", "r²SCAN single point with band energies (4 atoms, 15×15×15 k-mesh, bands at 132 k-points, spin-polarised): 28 s on 4 vCPUs (AMD EPYC).", "r²SCAN single point with density of states (4 atoms, 13×13×13 k-mesh, spin-polarised): 21 s on 4 vCPUs (Intel Xeon).", "r²SCAN+SOC single point with density of states (4 atoms, 13×13×13 k-mesh): 39 s on 16 vCPUs (AMD EPYC).", "Together these used 47 vCPU-minutes."]}}